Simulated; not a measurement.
{"subject": "Diffusion of one W adatom at an A step (with a square microfacet) of Pt(111)", "series": ["Adatoms at an A step (with a square microfacet) of Pt(111), in which the adatom changes", "W adatoms at an A step (with a square microfacet) of metals' close-packed faces, in which the substrate's metal changes"], "substrate": "The cell has Pt₈₀ and one adatom, in 11.08 × 11.42 Å at 90°, and is 24.5 Å high. It was cut from the fcc crystal (a = 3.918 Å in PBEsol), with close-packed rows along x, and its lowest 40 atoms are held. The slab is the vicinal (3 2 2) face, whose straight steps have no kinks and lie only four or five rows apart. The clean slab was relaxed in each semilocal method, also from one random shake, which found nothing lower by over 0.02 eV. No other reconstruction was tried, whatever the real face does.", "method": {"PBEsol": "Plane-wave PAW in the DFT code, with a cutoff of 420 eV (the middle of a smooth one), 3 × 3 k-points centred on Γ, Gaussian smearing of 0.15 eV extrapolated to zero, and a dipole correction. Spin is collinear, with a free moment. Each site and saddle is converged to 0.03 eV/Å on DFT's own forces, and each saddle's DFT curvature along its path is negative or nearly zero, unless a doubt says otherwise. Forces had an SCF tolerance of 1e-6 eV an atom, which is looser than the default. Each energy had the default, and the program's search for lower electronic states. In a magnetic slab that search keeps the order of the slab's moments.", "r²SCAN+rVV10": "Converged in the same way at its own lattice constant (+0.2%), with a cutoff of 570 eV. Its points began at PBEsol's, and it had no search of its own for other sites or paths.", "RPBE": "Converged in the same way at its own lattice constant (+1.9%), with a cutoff of 420 eV. Its points began at PBEsol's, and it had no search of its own for other sites or paths.", "search": "The learned potential PET-MAD-S v1.6.0 and then PET-OMAD-S v1.0.0, corrected to this case's 42 PBEsol points, proposed the structures. From 19 unlike places it found 6 sites and traced 4 paths between sites, and 3 exchanges with one surface atom, of which DFT followed the lowest if it came within about 0.6 eV of the hops. Every energy here is DFT's, but which sites a saddle joins, and the stability of each point in other directions, rest on that corrected potential.", "left_out": "The energies have no zero-point or thermal part, and no spin–orbit coupling. The cell is neutral, and the surface has no defects but those named."}, "known_errors": ["Against 5 measured barriers along steps, r²SCAN+rVV10's median error is 35% (0.27 eV), and against 10 measured Ehrlich–Schwoebel barriers it is 0.15 eV (120% of their mean size), with 0.68 eV the worst. PBEsol's are 39% and 136%, and RPBE's 30% and 98%. Always guessing the median measured value would err by 18% and 0.05 eV (44%), so both miss our marks. It was noticed afterwards that one measured descent probably counts from a trap at the step's brink. Counted so, r²SCAN+rVV10's median error falls to 0.10 eV (85%), which still misses. Real steps have kinks, at which descent can be easier. On flat faces, mostly of metals, r²SCAN+rVV10's barriers have a median error of 26% against 87 measurements, which misses our mark of 20%.", "Against 26 measured adsorption energies of metal atoms, nearly all on metals, r²SCAN+rVV10's median error is 26% (0.53 eV; always guessing the measured median gives 15%), and it binds too strongly in 21. That misses our mark of 10%.", "A harder search from other starts, begun on another potential, was made for 7 random cases of this sort (1 slower one had not ended, and may do worse). It changed none of 27 barriers by over 0.03 eV, and 1 more had a value in only one of the searches. Rearranged structures are only met by chance, and it met one over 0.1 eV below the usual search's lowest in none of those cases.", "In 4 random cases at steps, one more layer with a finer k-mesh and more vacuum changed barriers by a mean of 0.02 eV (4% of their mean size) and at most 0.05 eV, and adsorption energies by a mean of 0.01 eV (1% or less of their mean size) and at most 0.01 eV. It changed one case's Ehrlich–Schwoebel barriers by more, from +0.09 to -0.06 eV by a hop, and from -0.07 to -0.16 by exchange. Wider terraces weren't tried. "], "meanings": "An adsorption energy is from the clean slab and the free atom, and is negative where the atom binds. The terrace's hop runs along the step, between the first and second rows behind the edge's own. A barrier for descending counts from the lowest site at the brink, or from the terrace's if the brink has none. An Ehrlich–Schwoebel barrier is the descent's saddle less that of the terrace's hop. In an exchange the adatom takes the place of an atom of the edge, and pushes it out to the step's foot. Exchange on the terrace and along the foot isn't covered, though on some (100) faces it is the terrace's easier move.", "doubts": ["Some of these results are doubtful; see the notes after them."], "energies_eV": {"barrier for hopping along the step's foot": {"PBEsol": 1.185, "r²SCAN+rVV10": 1.123, "RPBE": 1.027}, "barrier for descending by a hop": {"PBEsol": 1.458, "r²SCAN+rVV10": 1.222, "RPBE": 1.286}, "Ehrlich–Schwoebel barrier, by a hop": {"PBEsol": 1.009, "r²SCAN+rVV10": 0.861, "RPBE": 0.957}, "barrier for descending by exchange": {"PBEsol": 0.075, "r²SCAN+rVV10": 0.017, "RPBE": 0.052}, "Ehrlich–Schwoebel barrier, by exchange": {"PBEsol": -0.375, "r²SCAN+rVV10": -0.344, "RPBE": -0.277}, "energy at the step's foot, from the terrace": {"PBEsol": -1.687}, "adsorption energy at the step's foot": {"PBEsol": -8.642, "r²SCAN+rVV10": -7.799, "RPBE": -7.135}, "adsorption energy in the rearranged structure": {"PBEsol": -9.696}}, "agreement_between_methods": ["The barrier for hopping along the step's foot spans 0.158 eV among these 3 methods, or 14% of their mean size.", "The adsorption energy at the step's foot spans 1.507 eV among these 3 methods, or 19% of their mean size.", "Of descent by a hop and descent by exchange, descent by exchange is lower in PBEsol, r²SCAN+rVV10 and RPBE.", "They agree on the sign of each energy that more than one of them gives."], "rates_per_second": {"about": "At 25, 100, 250 and 400 °C, for crossing one copy of that saddle from the site that its barrier counts from, by transition-state theory with no tunnelling or recrossing. Every method takes PBEsol's prefactors, which treat the adatom alone, on a held slab, as a quantum harmonic oscillator. The prefactors haven't been checked against measurements, and an error of 0.1 eV in a barrier changes a rate 49-fold at 25 °C and 5.6-fold at 400 °C.", "hopping on the terrace": {"prefactor": "4.2e12, 4.1e12, 4.1e12, 4.1e12 (from vibrations of 4.4, 4.6 and 5.5 THz at the site, and 5.0 and 5.4 THz across the saddle)", "PBEsol": "7.6e8, 4.3e9, 3.0e10, 9.1e10", "r²SCAN+rVV10": "1.4e9, 6.8e9, 4.3e10, 1.2e11", "RPBE": "4.4e9, 1.7e10, 8.3e10, 2.0e11", "fastest_over_slowest": "5.8, 4.1, 2.7, 2.2"}, "hopping along the step's foot": {"prefactor": "4.2e12, 4.1e12, 4.1e12, 4.1e12 (assumed to be that for hopping on the terrace, so these rates may be tenfold off or more)", "PBEsol": "3.9e-8, 4.1e-4, 1.6e1, 5.5e3", "r²SCAN+rVV10": "4.3e-7, 2.8e-3, 6.2e1, 1.6e4", "RPBE": "1.8e-5, 5.6e-2, 5.2e2, 8.4e4", "fastest_over_slowest": "4.7e2, 1.4e2, 33, 15"}, "descending by a hop": {"prefactor": "4.1e12, 4.1e12, 4.0e12, 4.0e12 (from vibrations of 4.1, 4.4 and 5.3 THz at the site, and 4.7 and 5.2 THz across the saddle)", "PBEsol": "9.2e-13, 8.2e-8, 3.6e-2, 4.9e1", "r²SCAN+rVV10": "9.0e-9, 1.3e-4, 6.8e0, 2.9e3", "RPBE": "7.5e-10, 1.7e-5, 1.6e0, 9.5e2", "fastest_over_slowest": "9.8e3, 1.5e3, 1.9e2, 58"}, "descending by exchange": {"prefactor": "4.2e12, 4.1e12, 4.1e12, 4.1e12 (assumed to be that for hopping on the terrace, so these rates may be tenfold off or more)", "note": "The barrier is under 3 kT from 25 °C in PBEsol, r²SCAN+rVV10 and RPBE. The motion is then no longer by separate hops, and the rate is only a scale.", "PBEsol": "2.2e11, 4.0e11, 7.8e11, 1.1e12", "r²SCAN+rVV10": "2.1e12, 2.4e12, 2.8e12, 3.1e12", "RPBE": "5.5e11, 8.2e11, 1.3e12, 1.7e12", "fastest_over_slowest": "9.6, 6.1, 3.6, 2.7"}}, "sites_and_saddles_in_PBEsol": {"terrace site": {"nearest_neighbours_A": "1 Pt at 2.31, 2 Pt at 2.32", "distance_beyond_the_edge's_row_A": -3.73, "height_over_the_edge's_row_A": 1.67, "most_displaced_atom_of_the_slab": "Pt, by 0.48 Å", "adatom's_Bader_charge_e": 1.05, "adatom's_Hirshfeld_moment_muB": 0.0, "change_in_the_work_function_eV": -0.71, "atoms_around_the_adatom_A": "W 0.00 0.00 0.00; Pt 0.00 -2.10 -0.95; Pt 1.60 0.65 -1.56; Pt -1.60 0.65 -1.56; Pt -2.77 -1.78 -1.19; Pt 2.77 -1.78 -1.19; Pt 0.00 2.82 -2.10; Pt 0.00 0.79 -3.97; Pt -1.36 -1.53 -3.51; Pt 1.36 -1.53 -3.51"}, "saddle on the terrace": {"nearest_neighbours_A": "1 Pt at 2.29, 1 Pt at 2.31, 1 Pt at 2.49, 1 Pt at 2.67", "distance_beyond_the_edge's_row_A": -3.39, "height_over_the_edge's_row_A": 1.61, "most_displaced_atom_of_the_slab": "Pt, by 0.63 Å", "adatom's_Bader_charge_e": 1.06, "adatom's_Hirshfeld_moment_muB": 0.0, "change_in_the_work_function_eV": -0.67, "adatom's_rough_share_of_the_motion_along_the_path": 0.6, "atoms_around_the_adatom_A": "W 0.00 0.00 0.00; Pt 0.78 -1.88 -1.06; Pt -1.08 1.09 -1.73; Pt 1.86 0.84 -1.42; Pt -2.11 -1.31 -0.98; Pt -0.86 -1.20 -3.49; Pt 0.48 3.19 -2.14; Pt 3.40 -1.49 -1.21; Pt -0.94 -3.83 -0.90; Pt 1.88 -1.22 -3.55"}, "site at the brink": {"energy_over_the_terrace_site_eV": -0.228, "nearest_neighbours_A": "2 Pt at 2.32, 1 Pt at 2.34", "distance_beyond_the_edge's_row_A": -0.45, "height_over_the_edge's_row_A": 1.52, "most_displaced_atom_of_the_slab": "Pt, by 0.43 Å", "adatom's_Bader_charge_e": 1.01, "adatom's_Hirshfeld_moment_muB": 0.0, "change_in_the_work_function_eV": -0.7, "atoms_around_the_adatom_A": "W 0.00 0.00 0.00; Pt 1.65 -1.04 -1.26; Pt -1.66 -1.04 -1.26; Pt 0.00 1.67 -1.63; Pt 0.00 -0.71 -3.48; Pt 2.76 1.48 -1.70; Pt -2.76 1.48 -1.70"}, "saddle of the descent by a hop": {"energy_over_the_terrace_site_eV": 1.23, "nearest_neighbours_A": "2 Pt at 2.29", "distance_beyond_the_edge's_row_A": 0.9, "height_over_the_edge's_row_A": 1.56, "most_displaced_atom_of_the_slab": "Pt, by 0.29 Å", "adatom's_Bader_charge_e": 0.82, "adatom's_Hirshfeld_moment_muB": 1.44, "cell's_moment_muB": 1.1, "change_in_the_work_function_eV": -0.84, "adatom's_rough_share_of_the_motion_along_the_path": 0.92, "atoms_around_the_adatom_A": "W 0.00 0.00 0.00; Pt 1.61 0.45 -1.57; Pt -1.61 0.45 -1.57; Pt 0.00 2.75 -2.02; Pt 0.00 0.58 -3.83; Pt 1.39 -1.74 -3.24; Pt -1.39 -1.74 -3.24"}, "saddle of the descent by exchange": {"energy_over_the_terrace_site_eV": -0.153, "nearest_neighbours_A": "1 Pt at 2.29, 1 Pt at 2.34, 1 Pt at 2.38", "distance_beyond_the_edge's_row_A": -0.48, "height_over_the_edge's_row_A": 1.4, "most_displaced_atom_of_the_slab": "Pt, by 0.88 Å", "adatom's_Bader_charge_e": 1.03, "adatom's_Hirshfeld_moment_muB": 0.0, "change_in_the_work_function_eV": -0.62, "adatom's_rough_share_of_the_motion_along_the_path": 0.4, "atoms_around_the_adatom_A": "W 0.00 0.00 0.00; Pt -1.44 -1.42 -1.09; Pt 0.49 1.64 -1.59; Pt 1.91 -0.83 -1.16; Pt -2.25 1.41 -1.50; Pt 0.43 -0.73 -3.42; Pt 3.26 1.53 -1.60; Pt -3.91 -0.82 -1.20"}, "site at the step's foot": {"energy_over_the_terrace_site_eV": -1.687, "nearest_neighbours_A": "2 Pt at 2.44, 2 Pt at 2.51, 1 Pt at 2.56", "distance_beyond_the_edge's_row_A": 2.31, "height_over_the_edge's_row_A": -0.17, "most_displaced_atom_of_the_slab": "Pt, by 0.31 Å", "adatom's_Bader_charge_e": 1.17, "adatom's_Hirshfeld_moment_muB": 0.0, "change_in_the_work_function_eV": -0.36, "atoms_around_the_adatom_A": "W 0.00 0.00 0.00; Pt -1.50 -0.05 -1.92; Pt 1.50 -0.05 -1.92; Pt -1.40 2.07 -0.20; Pt 1.40 2.07 -0.20; Pt 0.00 -2.27 -1.18; Pt 0.00 2.37 -2.56; Pt -2.81 -2.38 -1.47; Pt 2.81 -2.38 -1.47"}, "saddle along the step's foot": {"energy_over_the_terrace_site_eV": -0.502, "nearest_neighbours_A": "1 Pt at 2.35, 2 Pt at 2.45, 1 Pt at 2.49", "distance_beyond_the_edge's_row_A": 3.04, "height_over_the_edge's_row_A": -0.31, "most_displaced_atom_of_the_slab": "Pt, by 0.57 Å", "adatom's_Bader_charge_e": 1.16, "adatom's_Hirshfeld_moment_muB": 0.0, "change_in_the_work_function_eV": -0.35, "adatom's_rough_share_of_the_motion_along_the_path": 0.49, "atoms_around_the_adatom_A": "W 0.00 0.00 0.00; Pt 0.03 0.74 -2.23; Pt -1.42 -1.59 -1.19; Pt 1.46 -1.58 -1.18; Pt 0.02 2.49 -0.15; Pt -2.78 0.69 -1.82; Pt 2.84 0.70 -1.84; Pt -2.75 2.89 -0.26; Pt 2.79 2.89 -0.26; Pt 0.02 -3.96 -1.02; Pt 0.02 -1.28 -3.92"}, "rearranged structure": {"energy_over_the_terrace_site_eV": -2.741, "nearest_neighbours_A": "1 Pt at 2.64, 2 Pt at 2.67, 4 Pt at 2.72, 3 Pt at 2.74", "distance_beyond_the_edge's_row_A": 4.23, "height_over_the_edge's_row_A": -2.15, "most_displaced_atom_of_the_slab": "Pt, by 2.74 Å, with its neighbours 1 Pt at 2.58, 1 Pt at 2.68, 1 Pt at 2.72, 2 Pt at 2.73, 1 W at 2.74, 1 Pt at 2.77, 1 Pt at 2.78, 1 Pt at 2.85, 1 Pt at 2.86, 1 Pt at 2.96 Å", "adatom's_Bader_charge_e": 1.34, "adatom's_Hirshfeld_moment_muB": 0.0, "change_in_the_work_function_eV": -0.13, "atoms_around_the_adatom_A": "W 0.00 0.00 0.00; Pt 0.00 2.03 1.68; Pt 1.36 0.27 -2.29; Pt -1.36 0.27 -2.29; Pt 1.35 -2.30 0.55; Pt -1.35 -2.30 0.55; Pt 2.72 -0.05 0.11; Pt -2.72 -0.05 0.11; Pt 0.00 -2.03 -1.83; Pt -1.48 2.26 -0.42; Pt 1.48 2.26 -0.42; Pt 0.00 2.62 -2.83; Pt 2.77 -2.06 -1.87; Pt -2.77 -2.06 -1.87"}}, "clean_surface": {"work_function_eV": {"PBEsol": 5.7, "r²SCAN+rVV10": 5.69, "RPBE": 5.43}, "largest_Hirshfeld_moment_of_an_atom_muB": {"PBEsol": 0.0, "r²SCAN+rVV10": 0.25, "RPBE": 0.0}}, "free_atom": {"moment_muB": {"PBEsol": 6.0, "r²SCAN+rVV10": 6.0, "RPBE": 6.0}, "note": "Each is that method's lowest state, while the real atom has 4 unpaired electrons (by ASE's table)."}, "notes_on_the_results": {"doubts": ["The search met a structure in which the atom has gone beneath the surface, or displaced or reacted with its atoms, and which is 1.05 eV lower in PBEsol. So any barriers are those of a metastable adatom, and the barrier to that structure, which wasn't calculated, may be lower.", "For the saddle on the terrace and saddle along the step's foot, the program warned in r²SCAN+rVV10 that it couldn't confirm the electronic state as the lowest.", "The clean slab is magnetic in r²SCAN+rVV10 (up to 0.25 μB on an atom), but not in PBEsol and RPBE. That magnetism may be an error of the functional, which its values then carry."]}, "run_times": ["r²SCAN+rVV10 relaxation of a bulk metal in the DFT code (1 atoms): 10 s on 8 vCPUs (AMD EPYC).", "r²SCAN+rVV10 relaxation of a clean slab (80 atoms): 2,640 s on 16 vCPUs (AMD EPYC).", "PBEsol relaxation of a bulk metal in the DFT code (1 atoms): 7 s on 8 vCPUs (AMD EPYC).", "PBEsol relaxation of a clean slab, 2 runs (80 atoms): 131 to 319 s each on 16 vCPUs (AMD EPYC).", "search for sites and paths on the learned potential PET-MAD-S v1.6.0 (81 atoms): 529 s on 8 vCPUs (AMD EPYC).", "PBEsol single points that steer the search in the DFT code, 7 runs (81 atoms): 108 to 321 s each on 16 vCPUs (AMD EPYC, Intel Xeon, Intel Xeon 6975P-C).", "search for sites and paths on the learned potential PET-OMAD-S v1.0.0, corrected to the DFT points so far, 3 runs (81 atoms): 121 to 252 s each on 8 vCPUs (AMD EPYC, Intel Xeon).", "PBEsol points that settle a minimum, and its search for lower states, in the DFT code, 4 runs (81 atoms): 466 to 1,056 s each on 16 vCPUs (AMD EPYC, AMD EPYC 9755, Intel Xeon).", "PBEsol points that settle a saddle, and its search for lower states, in the DFT code, 4 runs (81 atoms): 1,047 to 2,131 s each on 16 vCPUs (AMD EPYC 9755, Intel Xeon, Intel Xeon 6975P-C).", "PBEsol single point of a clean slab, with the search for lower states, in the DFT code (80 atoms): 296 s on 16 vCPUs (AMD EPYC).", "PBEsol states of a free atom in the DFT code (1 atoms): 13 s on 8 vCPUs (AMD EPYC).", "PBEsol single points for the adatom's vibrations in the DFT code, 4 runs (81 atoms): 354 to 534 s each on 16 vCPUs (AMD EPYC, AMD EPYC 9755, Intel Xeon).", "r²SCAN+rVV10 single point of a clean slab, with the search for lower states, in the DFT code (80 atoms): 978 s on 16 vCPUs (AMD EPYC).", "r²SCAN+rVV10 states of a free atom in the DFT code (1 atoms): 43 s on 8 vCPUs (AMD EPYC).", "r²SCAN+rVV10 points that settle a minimum, and its search for lower states, in the DFT code, 3 runs (81 atoms): 1,756 to 7,777 s each on 16 vCPUs (AMD EPYC, Intel Xeon).", "r²SCAN+rVV10 points that settle a saddle, and its search for lower states, in the DFT code, 3 runs (81 atoms): 5,893 to 6,033 s each on 16 vCPUs (Intel Xeon, Intel Xeon 6975P-C).", "convergence of a site or saddle in the DFT code, with no result as it ran out of memory: 2,861 s on 16 vCPUs (AMD EPYC).", "r²SCAN+rVV10 points that settle a saddle, and its search for lower states, in the DFT code (81 atoms): 7,634 s on 32 vCPUs (Intel Xeon).", "RPBE relaxation of a bulk metal in the DFT code (1 atoms): 8 s on 8 vCPUs (AMD EPYC).", "RPBE relaxation of a clean slab, 2 runs (80 atoms): 104 to 449 s each on 16 vCPUs (AMD EPYC).", "RPBE single point of a clean slab, with the search for lower states, in the DFT code (80 atoms): 444 s on 16 vCPUs (AMD EPYC).", "RPBE states of a free atom in the DFT code (1 atoms): 13 s on 8 vCPUs (AMD EPYC).", "RPBE points that settle a minimum, and its search for lower states, in the DFT code, 3 runs (81 atoms): 791 to 1,354 s each on 16 vCPUs (Intel Xeon, Intel Xeon Platinum 8488C).", "RPBE points that settle a saddle, and its search for lower states, in the DFT code, 4 runs (81 atoms): 745 to 1,468 s each on 16 vCPUs (AMD EPYC, Intel Xeon)."]}